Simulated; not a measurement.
{"formula": "AlTa2Te4", "space_group": "P2_1/c", "property": "one free layer's structure and bands, and the energy to peel it off the crystal", "method": {"name": "r²SCAN+rVV10", "program": "dft", "known_error": "In our tests its exfoliation energies lay within the wide scatter of measurements for three crystals and 35% under the one measurement for a fourth, and of gapless layers only graphene has been compared, whose work function it put 0.3 eV too low."}, "notes": ["The layer's values leave out spin–orbit coupling.", "The shortest contact between the crystal's layers is Te–Te.", "The layer was relaxed with about 14 Å of vacuum between its images, keeping its symmetry, and wasn't tested for distortions or unstable vibrations. Its cell is converged to about 0.3% by its stress, with any steps made between relaxations in fixed cells.", "The space group and the ground state are the bulk crystal's, as are the sizes of the errors in the later notes, though their warnings about the method hold for the layer too."], "structure": {"free_layer": {"layer_group_in_its_standard_setting": "pbam", "cell": {"a": 6.464, "b": 8.104, "gamma": 90.0}, "columns": ["element", "x", "y", "height_Å"], "atoms": [["Al", 0.0, 0.0, 0.0], ["Al", 0.5, 0.5, 0.0], ["Ta", 0.1018, 0.6604, 0.0], ["Ta", 0.3982, 0.1604, 0.0], ["Ta", 0.6018, 0.8396, 0.0], ["Ta", 0.8982, 0.3396, 0.0], ["Te", 0.2215, 0.3886, -1.837], ["Te", 0.2785, 0.8886, -1.837], ["Te", 0.7215, 0.1114, -1.837], ["Te", 0.7785, 0.6114, -1.837], ["Te", 0.2215, 0.3886, 1.837], ["Te", 0.2785, 0.8886, 1.837], ["Te", 0.7215, 0.1114, 1.837], ["Te", 0.7785, 0.6114, 1.837]], "relaxed_in": "r²SCAN+rVV10"}, "bulk_crystal": {"cell": {"a": 6.464, "b": 8.104, "c": 14.854, "beta": 107.92}, "sites": [["Al", "4e", 0.25, 0.1243, 0.2506], ["Ta", "4e", 0.148, 0.0359, 0.7495], ["Ta", "4e", 0.3526, 0.7154, 0.7504], ["Te", "4e", 0.0631, 0.2374, 0.3801], ["Te", "4e", 0.1199, 0.7348, 0.38], ["Te", "4e", 0.38, 0.5134, 0.1194], ["Te", "4e", 0.4361, 0.0124, 0.1204]], "relaxed_in": "r²SCAN+rVV10", "starting_structure": "a guess, made by putting other elements into another crystal's structure, and relaxing or resizing it with learned potentials"}}, "values": {"exfoliation_energy_meV_per_Å2": 20.7, "exfoliation_energy_meV_per_atom": 78, "layer_band_gap_eV": 0.0, "layer_states_at_fermi_level_per_eV_per_atom": 0.43, "layer_work_function_eV": 4.84, "layer_magnetic_order": "none", "layer_thickness_between_outermost_nuclei_Å": 3.67, "layer_strain_when_freed_percent": 0.0, "layer_spacing_in_the_crystal_Å": 7.07, "shortest_contact_between_layers_Å": 3.92}, "ground_state": {"method": "r²SCAN+rVV10", "program": "dft", "energy_above_hull_meV_per_atom": 0, "magnetic_order": "none"}, "notes_on_the_results": {"notes": ["The remaining notes are on the crystal's structure and ground state.", "The ground state's Fermi level lies about 0.7 eV below a gap of about 0.5 eV, with 4 holes between them for every 28 atoms."]}, "run_times": {"this_property": ["r²SCAN+rVV10 single point, 12 runs: from 14 s (14 atoms, 63 k-points, cell with vacuum) to 2.6 min (28 atoms, 315 k-points) on 16 vCPUs (AMD EPYC), summing to 17 min.", "r²SCAN+rVV10 relaxation in a fixed cell, 3 runs (14 atoms, 63 k-points, cell with vacuum, 4 steps): 24 to 28 s each on 16 vCPUs (AMD EPYC), summing to 78 s.", "r²SCAN+rVV10 single point with band energies (14 atoms, 63 k-points, bands at 84 k-points, cell with vacuum): 35 s on 16 vCPUs (AMD EPYC).", "Together these used 5.0 vCPU-hours."]}}